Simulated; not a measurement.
{"property": "binding energies and charge levels of a defect pair", "host": "wurtzite GaN", "formula": "GaN", "space_group": "P6_3mc", "defect": "Li on a site of Ga next to P on a site of N", "symbol": "Li_Ga–P_N", "method": "The defects' values and the gaps are calculated by DFT, and not measured. The main ones are the hybrid HSE06's, with r²SCAN's beside them where those were obtained. The program is the DFT code, a plane-wave PAW code, at 420 eV, with one mean-value k-point in each supercell. In every functional the cell is held at r²SCAN's lattice, and the host's sites and the distances between them are r²SCAN's. At each charge r²SCAN relaxed many starts in the small cell (sites, bonds made or broken, spins and random moves), and the best of those in the main cell. HSE06 then relaxed the best few at the charges that might be stable, with further starts where a carrier might settle on one atom. Charged cells have Kumagai and Oba's correction (Phys. Rev. B 89, 195205), by our own code, with the static permittivity. Band edges are the perfect crystal's in the same functional, a hybrid's from a coarse mesh plus r²SCAN's change to a fine one, and they aren't shifted to the measured gap. As a check of the size, r²SCAN's lowest structures were relaxed again in the large cell. There is no spin–orbit coupling, dispersion term or vibrational energy. Each run's spin is collinear and fixed. Open shells with no net spin were tried only on dangling bonds in a covalent crystal, or where some moments had turned over by themselves. Holes on separate anions were mostly tried only with parallel spins, so their net spin is undecided.", "known_error": "Against 60 measured levels of pairs, most of them in Si and none a deep one in an oxide, this method's HSE06 missed by 0.09 eV on average and by at most 0.42, so close levels or spins may be in the wrong order, and 14 of the 60 came out metastable or at or beyond a band's edge. Against 18 measured binding energies HSE06 missed by 0.21 eV on average and by at most 0.74, nearly always binding too strongly. Other functionals' values weren't checked against measurements. Levels in wide-gap oxides and nitrides are probably less sure, since they move with the share of exact exchange. The large cell moved about 95% of r²SCAN's levels and bindings by 0.09 eV or less, though it tends to move a layered host's further. Searching 61 defects again, with three times the random moves, found a lower state in HSE06 for 5 of them, by 0.2 to 0.5 eV, and at 7 of 183 stable charges.", "definitions": "The two parts are nearest neighbours of their kinds of site, except where an atom has left its site and joins them, and an interstitial lies beside its partner or on an atom beside it. A binding energy is the separate parts' energy less the pair's, so it's positive where they attract. At a fixed charge the parts share it in the cheapest way that their counted states allow, which may leave a hole (h⁺) or an electron (e⁻) to the crystal. At a given Fermi level each has its own stable charge, and electrons come and go at that level. A neutral defect is the lowest of its neutral state and its charged ones with their carriers given to the crystal, at the band's edge or self-trapped. Each charge has the lowest sites, shape and spin that were found for it, so a level may join states on unlike sites. Levels are thermodynamic. Stable charges, structures and unlabelled values are HSE06's. A level at or just beyond an edge is of a localised state, and may lie inside the real gap, above all where HSE06's is too narrow. Another functional's values are for the same charges, from its own valence band, and may lie outside its own gap. They're left out where no such state was obtained in it, or its lowest isn't counted. A state isn't counted if a carrier has over 30% of its weight spread on the far half of the atoms, so shallow, hydrogen-like levels are missing, and such a donor or acceptor shows as charged across the gap. Nor is one in which the host breaks down at an extreme charge, by joining its anions with more holes than the parts bring or by further atoms leaving their sites, though most that have a milder charge's shape do count, as do most pairs with v_O at +2. Such states weren't searched in full. A state's energy is its cell's less the perfect cell's, with its electrons exchanged at the valence band's top and no reservoir for its atoms. Its nearest atoms are in Å from its middle. An atom's moment is the spin in its share of the cell, which can be a neighbour's dangling bond's. A small v is a vacancy.", "notes_with_values_in_HSE06_unless_they_name_another_method": ["Some of these results are doubtful; see the notes after them."], "band_gap_eV": {"HSE06": 3.2, "r2SCAN": 2.35}, "binding_energies": {"at_fixed_charge": [{"reaction": "Li_Ga(+1) + P_N(+1) + 2 h⁺ → Li_Ga–P_N(+4)", "doubt": "Undecided, since in HSE06 it would move by -0.6 eV with the rearranged states that aren't counted.", "binding_eV": {"HSE06": 4.45}}, {"reaction": "Li_Ga(+1) + P_N(+1) → Li_Ga–P_N(+2)", "binding_eV": {"HSE06": 4.25, "r2SCAN": 3.0, "r2SCAN_in_the_large_cell": 2.97}}, {"reaction": "Li_Ga(-1) + P_N(0) → Li_Ga–P_N(-1)", "binding_eV": {"HSE06": 1.04, "r2SCAN": 1.03, "r2SCAN_in_the_large_cell": 1.01}}, {"reaction": "Li_Ga(-2) + P_N(0) → Li_Ga–P_N(-2)", "binding_eV": {"HSE06": 0.27, "r2SCAN": 0.23, "r2SCAN_in_the_large_cell": 0.22}}], "by_fermi_level_in_HSE06": [{"fermi_level": "the valence band's top", "reaction": "Li_Ga(+1) + P_N(+1) → Li_Ga–P_N(+4) + 2 e⁻", "binding_eV": {"HSE06": 4.45}}, {"fermi_level": "mid-gap", "reaction": "Li_Ga(-2) + P_N(0) → Li_Ga–P_N(-1) + e⁻", "binding_eV": {"HSE06": 0.61}}, {"fermi_level": "the conduction band's bottom", "reaction": "Li_Ga(-2) + P_N(0) → Li_Ga–P_N(-2)", "binding_eV": {"HSE06": 0.27}}], "between_neutral_defects_in_HSE06": {"binding_eV": {"HSE06": 1.67}, "with_their_carriers_in_the_crystal": []}, "further_apart_in_r2SCAN": {"charge": -2, "about": "Some pairings beyond nearest neighbours, on the nearest pair's kinds of site, each relaxed once at its spin, with no search. A negative energy means that it's bound more strongly.", "pairings": [{"sites_apart_Å": 3.23, "energy_above_the_nearest_pair_eV": {"r2SCAN": 0.08}}, {"sites_apart_Å": 3.73, "energy_above_the_nearest_pair_eV": {"r2SCAN": 0.17}}, {"sites_apart_Å": 3.74, "energy_above_the_nearest_pair_eV": {"r2SCAN": 0.2}}, {"sites_apart_Å": 4.54, "energy_above_the_nearest_pair_eV": {"r2SCAN": 0.18}}]}}, "stable_charges_in_HSE06": [4, 2, -1, -2], "charge_transition_levels": [{"transition": "(+4/+2)", "above_valence_band_eV": {"HSE06": 0.1, "r2SCAN": -0.51, "r2SCAN_in_the_large_cell": -0.46}, "below_conduction_band_in_HSE06_eV": 3.1}, {"transition": "(+2/-1)", "above_valence_band_eV": {"HSE06": 1.34, "r2SCAN": 0.67, "r2SCAN_in_the_large_cell": 0.68}, "below_conduction_band_in_HSE06_eV": 1.86}, {"transition": "(-1/-2)", "above_valence_band_eV": {"HSE06": 1.94, "r2SCAN": 1.51, "r2SCAN_in_the_large_cell": 1.51}, "below_conduction_band_in_HSE06_eV": 1.26}], "levels_of_metastable_charges_between": [{"transition": "(+4/+3)", "above_valence_band_eV": {"HSE06": 1.75}, "below_conduction_band_in_HSE06_eV": 1.44}, {"transition": "(+2/+1)", "above_valence_band_eV": {"HSE06": 1.72, "r2SCAN": 0.91}, "below_conduction_band_in_HSE06_eV": 1.48}, {"transition": "(+1/0)", "above_valence_band_eV": {"HSE06": 1.07, "r2SCAN": 0.49}, "below_conduction_band_in_HSE06_eV": 2.12}, {"transition": "(0/-1)", "above_valence_band_eV": {"HSE06": 1.22, "r2SCAN": 0.6}, "below_conduction_band_in_HSE06_eV": 1.97}], "parts_alone": {"Li_Ga": {"stable_charges_in_HSE06": [1, 0, -1, -2], "charge_transition_levels": [{"transition": "(+1/0)", "above_valence_band_eV": {"HSE06": 0.05, "r2SCAN": -0.15, "r2SCAN_in_the_large_cell": -0.08}, "below_conduction_band_in_HSE06_eV": 3.15}, {"transition": "(0/-1)", "above_valence_band_eV": {"HSE06": 0.59, "r2SCAN": 0.26, "r2SCAN_in_the_large_cell": 0.24}, "below_conduction_band_in_HSE06_eV": 2.61}, {"transition": "(-1/-2)", "above_valence_band_eV": {"HSE06": 1.17, "r2SCAN": 0.72, "r2SCAN_in_the_large_cell": 0.72}, "below_conduction_band_in_HSE06_eV": 2.03}]}, "P_N": {"stable_charges_in_HSE06": [1, 0], "charge_transition_levels": [{"transition": "(+1/0)", "above_valence_band_eV": {"HSE06": 0.16, "r2SCAN": -0.08, "r2SCAN_in_the_large_cell": -0.07}, "below_conduction_band_in_HSE06_eV": 3.04}]}}, "states": [{"method": "HSE06", "charge": 6, "stable_for_fermi_levels_eV": null, "net_spin_μB": 0, "structure": "One P lies between the sites, with 4 N at 1.61 to 1.75 Å, 3 Ga at 2.52 to 2.65 Å and 1 Li at 2.54 Å. One Li lies between the sites, with 2 N at 1.85 to 1.93 Å, 3 Ga at 2.46 to 2.73 Å and 1 P at 2.54 Å. A 4-fold site of Ga is empty, 1.49 Å from the P and 1.16 Å from the Li. A 4-fold site of N is empty, 3.17 Å from the P and 1.60 Å from the Li. The two empty sites are 1.95 Å apart. Those two atoms are 2.54 Å apart. Of the host's other atoms, these have drawn apart: N–Ga from 1.95 to 3.14 Å, N–Ga from 1.95 to 2.97 Å and Ga–N from 1.95 to 3.24 Å.", "energy_eV": {"HSE06": 3208.797}, "of_which_Kumagai_Oba_correction_eV": 4.745}, {"method": "HSE06", "charge": 5, "stable_for_fermi_levels_eV": null, "net_spin_μB": 1, "structure": "One P lies between the sites, with 4 N at 1.61 to 1.74 Å, 1 Li at 2.37 Å and 4 Ga at 2.52 to 2.69 Å. One Li lies 0.84 Å from a 4-fold site of Ga, with 2 N at 1.87 to 2.04 Å, 1 P at 2.37 Å and 1 Ga at 2.66 Å. A 4-fold site of N is empty, 3.24 Å from the P and 1.44 Å from the Li. Those two atoms are 2.37 Å apart. Of the host's other atoms, these have drawn apart: N–Ga from 1.95 to 3.10 Å, N–Ga from 1.95 to 2.88 Å and Ga–N from 1.95 to 3.21 Å. Its largest moments, in μB, are 0.18 on Ga, 0.17 on Li, 0.16 on Ga and 0.12 on Ga.", "energy_eV": {"HSE06": 3208.856}, "of_which_Kumagai_Oba_correction_eV": 3.459}, {"method": "HSE06", "charge": 4, "stable_for_fermi_levels_eV": [0.0, 0.1], "net_spin_μB": 0, "structure": "One Li lies between the sites, with 4 N at 1.84 to 2.07 Å, 1 P at 2.26 Å and 3 Ga at 2.34 to 2.61 Å. One P lies between the sites, with 4 N at 1.64 to 1.74 Å, 1 Li at 2.26 Å and 2 Ga at 2.54 to 2.55 Å. A 4-fold site of N is empty, 4.54 Å from the Li and 2.81 Å from the P. A 4-fold site of Ga is empty, 1.23 Å from the Li and 1.21 Å from the P. The two empty sites are 3.73 Å apart. Those two atoms are 2.26 Å apart. Of the host's other atoms, these have drawn apart: Ga–N from 1.95 to 2.98 Å and N–Ga from 1.95 to 3.26 Å.", "energy_eV": {"HSE06": 3208.52}, "of_which_Kumagai_Oba_correction_eV": 2.343, "nearest_atoms": ["Li -0.84 -0.71 -1.56", "P 0.38 -0.46 0.33", "N -0.56 -0.79 1.63", "N -0.27 0.84 -0.47", "Ga 2.42 1.27 2.21", "N 0.90 -1.56 -0.84", "N 1.88 -0.39 1.20", "N -2.27 -1.78 -1.10", "Ga 1.04 3.76 2.26", "N -0.62 -0.80 -3.55", "Ga -0.63 1.13 2.37", "Ga 1.18 2.06 -0.62", "Ga -2.31 -1.82 -3.00", "Ga 1.00 -1.82 2.39", "Ga 2.76 -0.71 -0.53", "Ga 1.01 -1.70 -3.03", "Ga -0.55 1.08 -3.43"], "next_state_found": {"method": "HSE06", "higher_by_eV": {"HSE06": 0.21}, "net_spin_μB": 0, "structure": "One P lies between the sites, with 4 N at 1.63 to 1.73 Å, 1 Li at 2.32 Å and 4 Ga at 2.51 to 2.65 Å. One Li lies 0.72 Å from a 4-fold site of Ga, with 3 N at 1.87 to 2.41 Å, 1 P at 2.32 Å and 1 Ga at 2.59 Å. A 4-fold site of N is empty, 3.29 Å from the P and 1.46 Å from the Li. Those two atoms are 2.32 Å apart. Of the host's other atoms, these have drawn apart: N–Ga from 1.95 to 3.03 Å and Ga–N from 1.95 to 3.20 Å."}}, {"method": "HSE06", "charge": 3, "stable_for_fermi_levels_eV": null, "net_spin_μB": 1, "structure": "One Li lies between the sites, with 4 N at 1.85 to 2.06 Å, 1 P at 2.25 Å and 3 Ga at 2.34 to 2.58 Å. One P lies between the sites, with 4 N at 1.64 to 1.74 Å, 1 Li at 2.25 Å and 2 Ga at 2.54 to 2.56 Å. A 4-fold site of N is empty, 4.52 Å from the Li and 2.78 Å from the P. A 4-fold site of Ga is empty, 1.21 Å from the Li and 1.22 Å from the P. The two empty sites are 3.73 Å apart. Those two atoms are 2.25 Å apart. Of the host's other atoms, these have drawn apart: Ga–N from 1.95 to 2.91 Å and N–Ga from 1.95 to 3.26 Å. Its largest moments, in μB, are 0.32 on Ga and 0.18 on Ga.", "energy_eV": {"HSE06": 3210.274}, "of_which_Kumagai_Oba_correction_eV": 1.288}, {"method": "HSE06", "charge": 2, "stable_for_fermi_levels_eV": [0.1, 1.34], "net_spin_μB": 0, "structure": "One Li lies between the sites, with 3 N at 1.93 to 2.19 Å, 1 P at 2.21 Å and 3 Ga at 2.31 to 2.65 Å. One P lies between the sites, with 3 N at 1.66 to 1.77 Å, 1 Li at 2.21 Å and 2 Ga at 2.39 to 2.66 Å. A 4-fold site of Ga is empty, 1.32 Å from the Li and 1.03 Å from the P. A 4-fold site of N is empty, 1.26 Å from the Li and 2.96 Å from the P. The two empty sites are 1.95 Å apart. Those two atoms are 2.21 Å apart. Of the host's other atoms, these have drawn apart: N–Ga from 1.95 to 2.83 Å.", "energy_eV": {"HSE06": 3208.718}, "of_which_Kumagai_Oba_correction_eV": 0.569, "nearest_atoms": ["Li -0.22 0.30 -0.74", "P 0.21 -1.36 0.66", "N 1.37 -0.70 -0.33", "N 0.06 -0.54 2.16", "N -1.34 -1.30 -0.19", "Ga -1.44 2.41 0.31", "Ga 1.50 2.39 0.30", "N -0.03 -0.28 -2.85", "Ga 0.01 1.63 -2.61", "Ga 1.46 -3.39 0.54", "Ga -1.58 -1.33 -2.28", "Ga -1.60 -3.29 0.38"], "next_state_found": {"method": "HSE06", "higher_by_eV": {"HSE06": 0.26}, "net_spin_μB": 0, "structure": "One Li lies between the sites, with 2 N at 1.84 to 2.28 Å, 4 Ga at 2.37 to 2.58 Å and 1 P at 2.52 Å. One P lies between the sites, with 3 N at 1.71 to 1.77 Å, 2 Ga at 2.46 to 2.49 Å and 1 Li at 2.52 Å. A 4-fold site of Ga is empty, 1.67 Å from the Li and 1.05 Å from the P. A 4-fold site of N is empty, 1.45 Å from the Li and 2.99 Å from the P. The two empty sites are 1.95 Å apart. Those two atoms are 2.52 Å apart."}}, {"method": "HSE06", "charge": 1, "stable_for_fermi_levels_eV": null, "net_spin_μB": 1, "structure": "One P lies 0.89 Å from a 4-fold site of N, with 1 N at 1.74 Å, 1 Li at 2.28 Å and 2 Ga at 2.32 to 2.33 Å. One Li lies 0.99 Å from a 4-fold site of Ga, with 3 N at 1.88 to 2.00 Å, 1 P at 2.28 Å and 3 Ga at 2.49 to 2.71 Å. Those two atoms are 2.28 Å apart. Of the host's other atoms, these have drawn apart: N–Ga from 1.95 to 2.70 Å. Its largest moments, in μB, are 0.46 on P.", "energy_eV": {"HSE06": 3210.434}, "of_which_Kumagai_Oba_correction_eV": 0.101}, {"method": "HSE06", "charge": 0, "stable_for_fermi_levels_eV": null, "net_spin_μB": 0, "structure": "One P lies 0.70 Å from a 4-fold site of N, with 1 N at 1.88 Å, 1 Li at 2.26 Å and 3 Ga at 2.26 to 2.55 Å. One Li lies 0.84 Å from a 4-fold site of Ga, with 3 N at 1.88 to 1.95 Å, 1 P at 2.26 Å and 2 Ga at 2.58 to 2.65 Å. Those two atoms are 2.26 Å apart. Of the host's other atoms, these have drawn apart: N–Ga from 1.95 to 2.61 Å.", "energy_eV": {"HSE06": 3211.508}, "of_which_Kumagai_Oba_correction_eV": 0}, {"method": "HSE06", "charge": -1, "stable_for_fermi_levels_eV": [1.34, 1.94], "net_spin_μB": 1, "structure": "One Li lies 0.65 Å from a 4-fold site of Ga, with 3 N at 1.95 Å, 1 P at 2.37 Å and 3 Ga at 2.69 Å. One P lies on a 4-fold site of N, with 3 Ga at 2.24 Å and 1 Li at 2.37 Å. Those two atoms are 2.37 Å apart. Its largest moments, in μB, are 0.51 on P.", "energy_eV": {"HSE06": 3212.731}, "of_which_Kumagai_Oba_correction_eV": 0.205, "nearest_atoms": ["Li 0.00 0.00 -1.19", "P 0.00 0.00 1.19", "N 1.70 -0.98 -1.22", "N -1.69 -0.97 -1.22", "N 0.00 1.96 -1.22", "Ga -1.78 -1.02 2.08", "Ga 0.00 2.05 2.08", "Ga 1.77 -1.02 2.07", "N 0.01 0.00 -3.74", "Ga -1.61 -0.93 -3.12", "Ga 1.62 -0.94 -3.12", "Ga 0.01 1.87 -3.12"]}, {"method": "HSE06", "charge": -2, "stable_for_fermi_levels_eV": [1.94, 3.2], "net_spin_μB": 0, "structure": "One Li lies 0.53 Å from a 4-fold site of Ga, with 3 N at 2.00 Å and 1 P at 2.22 Å. One P lies on a 4-fold site of N, with 3 Ga at 2.20 Å and 1 Li at 2.22 Å. Those two atoms are 2.22 Å apart.", "energy_eV": {"HSE06": 3214.673}, "of_which_Kumagai_Oba_correction_eV": 0.741, "nearest_atoms": ["Li 0.00 0.00 -1.11", "P 0.00 0.00 1.11", "N 0.00 1.99 -1.32", "N -1.72 -0.99 -1.32", "N 1.73 -0.99 -1.32", "Ga -1.72 -0.99 2.06", "Ga 0.00 1.98 2.06", "Ga 1.72 -0.99 2.06", "N 0.01 0.00 -3.82"], "next_state_found": {"method": "HSE06", "higher_by_eV": {"HSE06": 0.04}, "net_spin_μB": 0, "structure": "One P lies on a 4-fold site of N, with 3 Ga at 2.19 to 2.20 Å and 1 Li at 2.20 Å. One Li lies 0.49 Å from a 4-fold site of Ga, with 3 N at 1.99 Å and 1 P at 2.20 Å. Those two atoms are 2.20 Å apart."}}], "search": {"charges_tried": [-4, -3, -2, -1, 0, 1, 2, 3, 4, 5, 6, 7, 8], "r2SCAN_relaxations_in_the_small_cell": 520, "r2SCAN_relaxations_in_the_main_cell": 90, "HSE06_relaxations": 51}, "host_crystal": {"lattice": "relaxed in r²SCAN", "primitive_cell_Å": ["3.1830 0.0000 0.0000", "-1.5915 2.7566 0.0000", "0.0000 0.0000 5.1833"], "atoms_Å": ["Ga 0.0000 1.8377 0.0001", "Ga 1.5915 0.9189 2.5917", "N 0.0000 1.8377 1.9530", "N 1.5915 0.9189 4.5447"], "static_permittivity_in_r2SCAN_xx_yy_zz": [9.6, 9.6, 10.6], "supercells": {"small": {"atoms": 72, "nearest_image_Å": 9.9}, "main": {"atoms": 156, "nearest_image_Å": 12.6, "matrix": [[3, -1, 1], [-2, -3, 2], [1, -2, -2]], "k_point": [0.23, 0.27, 0.25]}, "large": {"atoms": 312, "nearest_image_Å": 16.4}}}, "notes_on_the_results": {"notes_with_values_in_HSE06_unless_they_name_another_method": ["Li_Ga–P_N(+4) is metastable: in r²SCAN the same atoms are 3.09 eV lower as another defect, which isn't counted and wasn't itself searched. There: One Li lies between the sites, with 5 N at 1.93 to 2.47 Å, 5 Ga at 2.29 to 2.42 Å and 1 P at 2.33 Å. One P lies on a 4-fold site of Ga, with 3 N at 1.74 to 1.78 Å and 1 Li at 2.33 Å. A 4-fold site of N is empty, 4.15 Å from the Li and 1.85 Å from the P. Those two atoms are 2.33 Å apart.", "Li_Ga–P_N(+4) has rearranged so that its parts' sites are 3.73 Å apart, against 1.95 Å for the nearest such sites, so its binding and levels aren't those of a plain pair on nearest sites. One on neighbouring sites was 0.21 eV higher.", "Li_Ga–P_N(+2) is metastable: in r²SCAN the same atoms are 0.97 eV lower as another defect, which isn't counted and wasn't itself searched. There: One Li lies between the sites, with 3 N at 2.00 to 2.41 Å, 1 P at 2.21 Å and 5 Ga at 2.29 to 2.50 Å. One P lies on a 4-fold site of Ga, with 3 N at 1.73 to 1.80 Å and 1 Li at 2.21 Å. A 4-fold site of N is empty, 1.75 Å from the Li and 2.09 Å from the P. Those two atoms are 2.21 Å apart.", "In HSE06, for Fermi levels from 0.00 to 0.86 eV, the atoms of Li_Ga–P_N are lowest at the charge +3, by up to 0.77 eV, with an atom on or near another's site. That is taken as another defect and isn't counted, so the charges that are given as stable there are only metastable. There: One Li lies between the sites, with 3 N at 2.02 to 2.09 Å, 1 P at 2.19 Å and 3 Ga at 2.31 to 2.63 Å. One P lies 0.98 Å from a 4-fold site of Ga, with 3 N at 1.64 to 1.67 Å, 1 Li at 2.19 Å and 2 Ga at 2.61 to 2.62 Å. A 4-fold site of N is empty, 1.37 Å from the Li and 2.92 Å from the P. Those two atoms are 2.19 Å apart. Its largest moments, in μB, are 0.45 on P, 0.11 on N and 0.11 on N.", "Li_Ga(+1) has another spin within 0.1 eV, so its spin is undecided.", "Li_Ga(+3) has a state in which atoms of the host have joined or left their sites to take the further holes, which isn't counted. It would lie under the less positive charges for a Fermi level below 0.22 eV.", "Li_Ga(+4) has a state in which atoms of the host have joined or left their sites to take the further holes, which isn't counted. It would lie under the less positive charges for a Fermi level below 0.18 eV."]}, "run_times": ["search of many r²SCAN relaxations, four at a time, in the small cell, 16 runs (72 atoms): 354 to 2,059 s each on 16 vCPUs (AMD EPYC).", "r²SCAN relaxation, in the main cell, 96 runs: 49 to 371 s each on 8 vCPUs (AMD EPYC, Intel Xeon).", "HSE06 band edges, in the primitive cell (4 atoms): 11 s on 32 vCPUs (AMD EPYC).", "r²SCAN band edges, in the primitive cell, 2 runs (4 atoms): 6 to 9 s each on 32 vCPUs (AMD EPYC).", "HSE06 relaxation, in the main cell, 52 runs: 6 to 25 s each on one H100.", "r²SCAN relaxation, in the large cell: 58 s on 32 vCPUs (AMD EPYC).", "r²SCAN relaxation, in the large cell, 4 runs: 6 to 9 s each on one H100."]}